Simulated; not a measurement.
{"formula": "Co2NiPt9", "space_group": "P4/mmm", "property": "Bader charges", "method": {"name": "r²SCAN, with Bader's analysis of the density", "program": "our DFT code", "known_error": "In our tests on over 100 crystals, our DFT code's and VASP's mean charges of an element differed by 0.01 e in the median, and by about 0.3 e at most, in perchlorates, where our DFT code's match a calculation with all the electrons."}, "notes": ["A Bader charge is not an oxidation state: in a salt it's usually smaller, and in an alloy it also counts how the atoms share the space.", "Our own script averages the atoms' charges, and gives any maximum of the density on a bond between two like atoms of a non-metal or metalloid to those atoms.", "Electrons between the atoms, as in an electride, count as an atom's unless the density has a maximum there.", "The values leave out spin–orbit coupling.", "The remaining notes are on the crystal's structure and ground state.", "r²SCAN puts the magnetic metals Cr, Fe and Co too low in energy beside many of their compounds, so one that has been made can seem unstable, most of all where that element is among its competing phases.", "r²SCAN can give a metal moments that are too large, or that the real one lacks, and can choose the wrong order."], "structure": {"cell": {"a": 3.862, "c": 11.598}, "sites": [["Co", "2g", 0, 0, 0.3311], ["Ni", "1a", 0, 0, 0], ["Pt", "1c", 0.5, 0.5, 0], ["Pt", "2e", 0, 0.5, 0.5], ["Pt", "2h", 0.5, 0.5, 0.3333], ["Pt", "4i", 0, 0.5, 0.1665]], "relaxed_in": "r²SCAN", "starting_structure": "a calculated one from the Alexandria database"}, "values": {"mean_charges_e": {"Co": 0.79, "Ni": 0.53, "Pt": -0.23}, "mean_basin_volumes_Å3": {"Co": 9.7, "Ni": 10.0, "Pt": 16.0}}, "ground_state": {"method": "r²SCAN", "program": "our DFT code", "energy_above_hull_meV_per_atom": 3, "magnetic_order": "ferromagnetic"}, "run_times": {"this_property": ["Our DFT code, r²SCAN single point with Bader charges (12 atoms, 648 k-points, spin-polarised): 75 s on 16 vCPUs (Intel Xeon)."]}}